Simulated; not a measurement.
{"formula": "YPtGa2Al4", "space_group": "P4/mmm", "property": "optical response and colour of a metal", "method": {"name": "r²SCAN", "program": "dft", "known_error": "In our tests on 21 metals, its reflectance near 633 nm missed the measured one by 4 percentage points in the median, but by 19 to 28 in copper, TiN and AuAl₂, and in an earlier test by 38 in VN."}, "notes": ["The spectrum is that of independent particles, without local fields or spin–orbit coupling. The free electrons' damping isn't calculated, but taken as 0.1 eV. The transitions between bands are smeared by 0.1 eV, and their lifetimes, which would smooth peaks and dips, are left out.", "A reflectance is a flat surface's at normal incidence, and the colour is that of its mirror reflection in daylight. They and ε are means over polarisations. The film is free-standing and has that mean ε, and the sunlight is AM1.5G. The sphere is far smaller than the wavelength, and a value for a range is a mean over photon energy. The dip is the lowest clear local minimum from 390 to 750 nm, and its place is only rough.", "The lowest plasmon is taken as the first energy at which ε₁ rises through zero with an ε₂ under 2, or under 5 if that zero is sharp. The strongest peak of energy loss can lie far higher. Over 8 eV ε₁ often grazes zero, so the plasmon can be many eV wide, and another zero could have counted. Its energy hasn't been tested against measurement."], "structure": {"cell": {"a": 4.172, "c": 8.35}, "sites": [["Y", "1a", 0, 0, 0], ["Pt", "1b", 0, 0, 0.5], ["Ga", "2h", 0.5, 0.5, 0.1436], ["Al", "4i", 0, 0.5, 0.329]], "relaxed_in": "r²SCAN", "starting_structure": "a guess, made by putting other elements into another crystal's structure, and relaxing or resizing it with learned potentials"}, "values": {"unscreened_plasma_energy_of_free_electrons_eV": 4.43, "least_unscreened_plasma_energy_over_polarisations_eV": 4.26, "polarisation_of_plasmon_and_onset": "none, as they are those of the mean ε", "lowest_plasmon_eV": 15.55, "interband_onset_eV": null, "reflectance_percent": {"450 nm": 51, "550 nm": 53, "633 nm": 56, "650 nm": 56}, "permittivity_at_633_nm": {"ε1": 0.04, "ε2": 23}, "dip_in_reflectance": {"wavelength_nm": 410, "reflectance_percent": 50}, "interband_ε2": {"0.5 eV": 37, "0.75 eV": 43, "1 eV": 32, "1.25 eV": 29, "1.5 eV": 26, "2 eV": 22, "3 eV": 17, "5 eV": 7.7}, "colour_CIELAB": {"L*": 78, "a*": 0, "b*": 2, "C*": 2}, "sunlight_absorbed_by_an_opaque_piece_percent": 42, "daylight_through_a_10_nm_film_percent": 21, "width_of_hyperbolic_range_eV": 0.0, "absorption_of_a_small_sphere_in_water_um2_per_um3": {"400 to 700 nm": 13, "700 to 1350 nm": 5.0}, "mean_interband_ε2_from_800_to_2500_nm": 34}, "ground_state": {"method": "r²SCAN", "program": "dft", "energy_above_hull_meV_per_atom": 0, "magnetic_order": "none"}, "notes_on_the_results": {"notes": ["The free electrons' plasma energy is 4.43 eV (4.5 across c and 4.3 along c). The mean ε₁ first rises through zero at 1.16 eV, but with an ε₂ of 31 that is too damped to count as a plasmon. The lowest zero that is sharp, or has little loss, is the plasmon at 15.55 eV.", "Up to 8 eV, the mean ε₂ of the transitions between bands has a local peak of 44 at 0.7 eV. It is already over 1 at 0.3 eV, the lowest energy that is looked at, so no onset is given. A clear window, in which it stays under 1 just above the plasmon, is looked for only where the plasmon lies under 5 eV.", "At 633 nm, by axis, ε is 0.17 + 23i across c and −0.23 + 22i along c.", "The absorption of a small sphere of it in water has no strong, clear peak between 0.5 and 5 eV, but rises to 66 μm² per μm³ by 5 eV. The sphere's plasmon needs ε₁ near −3.5 and a small ε₂.", "From 1.58 eV to 2.11 eV, ε₁ is negative for one polarisation and positive for another, and that is the widest of several such stretches. But to count as hyperbolic it has to be larger in size than ε₂ in both, and no such range is 0.05 eV wide. Within that stretch it comes nearest at 1.68 eV, where ε is 2.7 + 26i across c and −1.0 + 26i along c."]}, "run_times": {"this_property": ["r²SCAN single point with independent-particle optics (8 atoms, 432 k-points, 53 empty bands): 5.7 min on 4 vCPUs (AMD EPYC)."]}}